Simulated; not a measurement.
{"formula": "Sr2HoNbO6", "space_group": "P2_1/c", "property": "refractive index and optical absorption", "method": {"name": "r²SCAN by independent particles, moved to HSE06's gap, without excitons, local fields, phonons or spin–orbit coupling", "program": "our DFT code"}, "notes": ["The 4f electrons of Ho are held in the core, so every transition from or to them is missing, and the real crystal can absorb light below these onsets.", "The onsets share the error of HSE06's gap. In our tests on 35 oxides of early transition metals to which it gave over 4 eV, HSE06's gap was always wider than the measured one, mostly an edge of absorption, by 1.0 eV on average.", "The remaining notes are on the crystal's structure and ground state.", "Ho is calculated as trivalent, with its 4f electrons held in the core, so their moment and levels are left out. Its PAW file is pslibrary's, regenerated with an added f projector that was set by agreement with VASP.", "The gap in r²SCAN is usually too narrow, but the 4f levels that are left out, above all Pr's and Tb's, can really lie inside a wide gap, and make the real one narrower still."], "values": {"refractive_index_at_long_wavelengths": 2.01, "electronic_permittivity": 4.03, "refractive_index_at_589_nm": 2.05, "refractive_index_at_589_nm_by_polarisation": {"nearly perpendicular to the ab plane": 2.05, "along b": 2.05, "at 10° from a": 2.06}, "birefringence_at_long_wavelengths": 0.009, "birefringence_at_589_nm": 0.01, "abbe_number": 32, "onset_of_direct_absorption_at_1_per_μm_eV": 5.06, "onset_above_band_gap_eV": 0.18, "onset_of_direct_absorption_at_10_per_μm_eV": 5.22, "direct_absorption_at_589_nm_per_μm": 0, "efficiency_of_an_ideal_solar_cell_0.5_μm_thick_by_direct_absorption_percent": 0.0}, "structure": {"cell": {"a": 5.797, "b": 5.87, "c": 10.049, "beta": 125.04}, "sites": [["Sr", "4e", 0.2579, 0.0362, 0.7497], ["Ho", "2a", 0, 0, 0], ["Nb", "2d", 0.5, 0, 0.5], ["O", "4e", 0.1848, 0.0229, 0.2646], ["O", "4e", 0.2668, 0.6984, 0.0406], ["O", "4e", 0.3479, 0.2253, 0.0439]], "relaxed_in": "r²SCAN", "starting_structure": "a calculated one from the Open Quantum Materials Database"}, "ground_state": {"method": "r²SCAN", "program": "our DFT code", "energy_above_hull_meV_per_atom": 0, "magnetic_order_without_4f_moments": "none"}, "notes_on_the_results": {"notes": ["Every transition is moved up by 1.05 eV, which makes the least direct gap 4.93 eV, as in HSE06. The band gap in HSE06 is 4.88 eV, and without phonons nothing is absorbed between the two.", "The transition across r²SCAN's least direct gap, at Γ, is forbidden or nearly so: its Kane energy 2|p|²/m is under 0.01 eV. The first transition at that point whose mean Kane energy is 1 eV or more lies 0.21 eV higher.", "The polarisations' onsets lie close together: their spread, from where one reaches 1 per μm to where all do, is 0.03 eV.", "Up to 12 eV, the mean ε₂, smoothed, has peaks of 6.7 at 6.3 eV and 5.6 at 9.4 eV."], "on_the_method": {"known_error": "We have no test with 4f electrons held in the core, and in our tests on 54 other crystals with direct gaps over 1.2 eV, it missed the refractive index measured below the gap by 3% on average."}}, "run_times": {"this_property": ["Our DFT code, HSE06 single point with band energies (20 atoms, 24 k-points, bands at 8 k-points): 2.1 min on 16 vCPUs (AMD EPYC).", "Our DFT code, r²SCAN single point with independent-particle optics, 2 runs (20 atoms, 75 k-points): 28 s (1 k-point for the optics, 75 empty bands) and 8.8 min (101 empty bands) on 4 vCPUs (AMD EPYC).", "Together these used 70 vCPU-minutes."]}}